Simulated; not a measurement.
{"formula": "CsScCl3", "space_group": "P6_3/mmc", "property": "electric field gradients and quadrupole couplings", "method": {"name": "r²SCAN+rVV10", "program": "dft", "known_error": "In our tests on 74 crystals, none a known magnet or with a U, 83 quadrupole couplings lay typically 10% from the measured ones, but small ones can be far off, and in four salts with nearly degenerate d orbitals Fe's Mössbauer splittings were mostly 1.6 to 3 times too large."}, "notes": ["The gradients are for atoms at rest. Vzz is the tensor's principal value of largest size. A coupling is the size of eQVzz/h, for the isotope's tabulated quadrupole moment Q (Stone, IAEA, INDC(NDS)-0833, 2021).", "The remaining notes are on the crystal's structure and ground state.", "Without a U, r²SCAN+rVV10 can turn an insulating oxide or halide with moments into a metal.", "r²SCAN+rVV10 can give a metal moments that are too large, or that the real one lacks, and can choose the wrong order."], "caution": "Some of these results are doubtful; see the notes after them.", "structure": {"cell": {"a": 7.368, "c": 5.904}, "sites": [["Cs", "2c", "1/3", "2/3", 0.25], ["Sc", "2a", 0, 0, 0], ["Cl", "6h", 0.8345, 0.669, 0.25]], "relaxed_in": "r²SCAN+rVV10", "starting_structure": "a measured one from the Crystallography Open Database"}, "values": {"sites": {"Cs": {"Vzz_1e21_V_per_m2": -0.21, "asymmetry": 0.0, "isotope": "133Cs", "quadrupole_coupling_size_MHz": 0.018, "highest_NQR_line_MHz": 0.004}, "Sc": {"Vzz_1e21_V_per_m2": -4.87, "asymmetry": 0.0, "isotope": "45Sc", "quadrupole_coupling_size_MHz": 25.9, "highest_NQR_line_MHz": 5.55}, "Cl": {"Vzz_1e21_V_per_m2": -2.38, "asymmetry": 0.8, "Vzz_axis": "at right angles to c", "isotope": "35Cl", "quadrupole_coupling_size_MHz": 4.71, "highest_NQR_line_MHz": 2.59}}}, "ground_state": {"method": "r²SCAN+rVV10", "program": "dft", "energy_above_hull_meV_per_atom": 4, "magnetic_order": "ferromagnetic", "kind_of_order_is_decided_in_this_method": false}, "notes_on_the_results": {"notes": ["The run for the nuclei lost most of the crystal's weak moments, so its values aren't those of the magnetic state.", "By Löwdin's projections, Cl's p orbital along the axis of Vzz holds 1.85 electrons, and the two across it 1.81 each on average. These counts move charge from anions to cations, so they compare only between sites with like neighbours, and to about 0.03 electron. In our tests an imbalance of under 0.2 electron followed the gradient poorly.", "At Cs and Sc, a coarser mesh of k-points may change the gradient by up to a quarter, or by 0.04 × 10²¹ V/m² where it is small.", "Where the asymmetry is near 1, Vzz's sign and axis say little."]}, "run_times": {"this_property": ["r²SCAN+rVV10 single point with electric field gradients, 2 runs (10 atoms, spin-polarised): 34 s (891 k-points) and 46 s (1,694 k-points) on 16 vCPUs (AMD EPYC).", "r²SCAN+rVV10 single point (10 atoms, 441 k-points, spin-polarised): 25 s on 16 vCPUs (AMD EPYC).", "Together these used 28 vCPU-minutes."]}}